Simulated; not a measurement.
{"formula": "SrAu5Al3", "space_group": "Cmcm", "property": "electric field gradients and quadrupole couplings", "method": {"name": "r²SCAN", "program": "dft", "known_error": "These runs use's own PAW data, which differ from the ground state's."}, "notes": ["The gradients are for atoms at rest. Vzz is the tensor's principal value of largest size. A coupling is the size of eQVzz/h, for the isotope's tabulated quadrupole moment Q (Stone, IAEA, INDC(NDS)-0833, 2021). A site's number counts its element's sites in the structure's order.", "Spin–orbit coupling is left out, which can move the gradients at and beside Au. In our tests it moved some heavy elements' by next to nothing, and Bi's in Bi₂Se₃ by over half."], "caution": "Some of these results are doubtful; see the notes after them.", "values": {"sites": {"Sr": {"Vzz_1e21_V_per_m2": 1.46, "asymmetry": 0.59, "isotope": "87Sr", "quadrupole_coupling_size_MHz": 10.8, "highest_NQR_line_MHz": 1.74}, "Au1": {"Vzz_1e21_V_per_m2": -7.49, "asymmetry": 0.78, "Vzz_axis": "towards a neighbouring Au", "isotope": "197Au", "quadrupole_coupling_size_MHz": 99.1, "highest_NQR_line_MHz": 54.4}, "Au2": {"Vzz_1e21_V_per_m2": -15.4, "asymmetry": 0.93, "Vzz_axis": "at 39° to its shortest bond (to Al)", "isotope": "197Au", "quadrupole_coupling_size_MHz": 204, "highest_NQR_line_MHz": 116}, "Au3": {"Vzz_1e21_V_per_m2": -19.8, "asymmetry": 0.1, "Vzz_axis": "towards a neighbouring Au", "isotope": "197Au", "quadrupole_coupling_size_MHz": 262, "highest_NQR_line_MHz": 131}, "Al1": {"Vzz_1e21_V_per_m2": 1.01, "asymmetry": 0.84, "isotope": "27Al", "quadrupole_coupling_size_MHz": 3.59, "highest_NQR_line_MHz": 0.975}, "Al2": {"Vzz_1e21_V_per_m2": -1.76, "asymmetry": 0.06, "isotope": "27Al", "quadrupole_coupling_size_MHz": 6.23, "highest_NQR_line_MHz": 1.87}}}, "structure": {"cell": {"a": 4.069, "b": 13.308, "c": 13.446}, "sites": [["Sr", "4c", 0, 0.17, 0.25], ["Au", "4a", 0, 0, 0], ["Au", "8f", 0, 0.1991, 0.5852], ["Au", "8f", 0, 0.474, 0.1496], ["Al", "4c", 0, 0.8955, 0.25], ["Al", "8f", 0, 0.3748, 0.5265]], "relaxed_in": "r²SCAN", "starting_structure": "a calculated one from the Alexandria database"}, "ground_state": {"method": "r²SCAN", "program": "dft", "energy_above_hull_meV_per_atom": 47, "magnetic_order": "none"}, "notes_on_the_results": {"notes": ["At Au1, a coarser mesh of k-points changes the gradient by 11%.", "By Löwdin's projections in the DFT code, Au1's d orbitals hold 9.63 electrons, and dxy + dx²−y² − (dxz + dyz)/2 − dz² is 0.00, with z along the axis of Vzz; Au2's d orbitals hold 9.62 electrons, and dxy + dx²−y² − (dxz + dyz)/2 − dz² is +0.02, with z along the axis of Vzz; Au3's d orbitals hold 9.62 electrons, and dxy + dx²−y² − (dxz + dyz)/2 − dz² is +0.05, with z along the axis of Vzz. These counts move charge from anions to cations, so they compare only between sites with like neighbours, and to about 0.03 electron. A positive imbalance makes Vzz more positive, but uneven p orbitals, which aren't counted, often outweigh it.", "The gradient at Au1, Au2 and Au3 is less sure than the known error says. Those of linear gold(I) were 11 to 38% too small, and those of square-planar gold(III) up to 1.9 mm/s off, most of all where the measured one is near zero.", "At Sr, Al1 and Al2, a coarser mesh of k-points may change the gradient by up to a quarter, or by 0.04 × 10²¹ V/m² where it is small.", "Where the asymmetry is near 1, Vzz's sign and axis say little."]}, "run_times": {"this_property": ["r²SCAN single point with electric field gradients (18 atoms, 576 k-points): 3.9 min on 4 vCPUs (Intel Xeon).", "r²SCAN single point with electric field gradients on a coarser k-mesh as a check (18 atoms, 240 k-points): 1.8 min on 4 vCPUs (Intel Xeon).", "r²SCAN single point (18 atoms, 240 k-points): 20 s on 16 vCPUs (Intel Xeon).", "Together these used 28 vCPU-minutes."]}}